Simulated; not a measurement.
{"formula": "ZrO2", "space_group": "P2_1/c", "property": "phonon spectrum", "method": {"name": "harmonic phonons by finite displacements in r²SCAN", "program": "The DFT code for the forces and phonopy 4.13 for the interpolation, with our own scripts for the force constants and sums", "known_error": "In our tests of r²SCAN on insulators without moments, the highest optical frequency at Γ, without any longitudinal shift, was typically 1.3% from the measured one (91 crystals) and the entropy at 298 K 1.2% (62), with nine in ten within about 6 and 4%, but one soft polar mode was 30% too low."}, "notes": ["The force constants are from frozen waves at 8 distinct wavevectors, on a superlattice that is at least 10 Å across.", "The LO–TO splitting is from Born charges and ε∞ found by perturbation theory with r²SCAN.", "The optical frequencies at Γ are without the shift of the longitudinal modes.", "The sums over the modes are given whether or not the crystal survives to each temperature, and leave out anharmonicity and thermal expansion.", "An instability between the calculated wavevectors could be missed, as could a weak one to a uniform strain.", "The Debye temperature is that of a Debye spectrum with the same mean frequency, and can lie far from the usual one, which rests on the sound waves.", "The dispersion's lines are in the reciprocal axes of the conventional cell, and run from Γ up to the wave that doubles the primitive cell. A point with * is interpolated, which is least sure for the lowest branches, and can make a real mode imaginary. At ζ = 0 the longitudinal modes have their shift for that direction.", "Wavevectors q are in the reciprocal axes of the conventional cell.", "The remaining notes are on the crystal's structure and ground state.", "The gap in r²SCAN is typically 20 to 30% too narrow, by our tests."], "structure": {"cell": {"a": 5.154, "b": 5.226, "c": 5.332, "beta": 99.41}, "sites": [["Zr", "4e", 0.2239, 0.0422, 0.2903], ["O", "4e", 0.0503, 0.7428, 0.5224], ["O", "4e", 0.4313, 0.1673, 0.6551]], "relaxed_in": "r²SCAN", "starting_structure": "a measured one from the Crystallography Open Database"}, "values": {"has_imaginary_modes": false, "highest_frequency_cm-1": 805, "optical_frequencies_at_gamma_cm-1": [102, 171, 174, 175, 186, 217, 221, 242, 251, 295, 302, 310, 321, 328, 338, 340, 344, 377, 379, 394, 406, 467, 476, 480, 491, 533, 545, 565, 602, 626, 637, 713, 748], "highest_longitudinal_frequency_at_gamma_cm-1": 805, "frequencies_at_zone_boundary_cm-1": {"q = (0, 0, 1/2)": [100, 100, 128, 128, 177, 177, 201, 201, 234, 234, 264, 264, 286, 286, 311, 311, 328, 328, 366, 366, 401, 401, 449, 449, 454, 454, 483, 483, 560, 560, 614, 614, 652, 652, 730, 730], "q = (1/2, 0, 0)": [102, 121, 134, 135, 137, 167, 181, 214, 239, 245, 246, 263, 265, 272, 302, 310, 324, 328, 334, 346, 376, 409, 410, 440, 450, 485, 511, 532, 552, 554, 555, 604, 631, 654, 761, 799], "q = (0, 1/2, 0)": [112, 112, 134, 134, 188, 188, 220, 220, 235, 235, 255, 255, 284, 284, 296, 296, 333, 333, 339, 339, 377, 377, 456, 456, 466, 466, 498, 498, 537, 537, 570, 570, 707, 707, 750, 750], "q = (1/2, 1/2, 0)": [117, 117, 144, 144, 162, 162, 197, 197, 250, 250, 259, 259, 297, 297, 304, 304, 335, 335, 353, 353, 398, 398, 442, 442, 472, 472, 507, 507, 538, 538, 545, 545, 708, 708, 721, 721], "q = (1/2, 1/2, 1/2)": [119, 119, 148, 148, 154, 154, 180, 180, 239, 239, 249, 249, 302, 302, 326, 326, 369, 369, 382, 382, 442, 442, 461, 461, 467, 467, 501, 501, 507, 507, 532, 532, 693, 693, 714, 714], "q = (0, 1/2, 1/2)": [136, 136, 164, 164, 166, 166, 225, 225, 229, 229, 243, 243, 275, 275, 300, 300, 358, 358, 373, 373, 429, 429, 436, 436, 475, 475, 478, 478, 545, 545, 546, 546, 689, 689, 737, 737], "q = (1/2, 0, 1/2)": [136, 136, 149, 149, 173, 173, 213, 213, 228, 228, 245, 245, 294, 294, 318, 318, 330, 330, 376, 376, 392, 392, 446, 446, 456, 456, 505, 505, 531, 531, 579, 579, 637, 637, 771, 771]}, "dispersion_cm-1": {"(ζ, 0, 0)": {"ζ = 0": [0, 0, 0, 102, 171, 174, 175, 186, 221, 229, 242, 251, 296, 302, 321, 328, 338, 340, 343, 377, 379, 394, 406, 433, 467, 476, 491, 533, 545, 565, 602, 622, 626, 637, 748, 800], "ζ = 1/4*": [59, 74, 107, 132, 165, 166, 175, 197, 205, 231, 247, 260, 285, 305, 312, 319, 323, 335, 342, 365, 381, 400, 403, 433, 463, 478, 505, 529, 549, 557, 577, 615, 628, 647, 756, 800], "ζ = 1/2": [102, 121, 134, 135, 137, 167, 181, 214, 239, 245, 246, 263, 265, 272, 302, 310, 324, 328, 334, 346, 376, 409, 410, 440, 450, 485, 511, 532, 552, 554, 555, 604, 631, 654, 761, 799]}, "(0, ζ, 0)": {"ζ = 0": [0, 0, 0, 102, 171, 174, 175, 186, 217, 221, 243, 272, 295, 302, 310, 321, 328, 340, 344, 358, 377, 379, 406, 458, 467, 480, 491, 533, 545, 545, 602, 626, 636, 713, 748, 756], "ζ = 1/4*": [60, 74, 124, 129, 161, 184, 192, 195, 211, 243, 248, 271, 288, 299, 305, 312, 333, 333, 340, 350, 375, 381, 412, 462, 464, 474, 502, 527, 534, 547, 577, 589, 680, 714, 749, 754], "ζ = 1/2": [112, 112, 134, 134, 188, 188, 220, 220, 235, 235, 255, 255, 284, 284, 296, 296, 333, 333, 339, 339, 377, 377, 456, 456, 466, 466, 498, 498, 537, 537, 570, 570, 707, 707, 750, 750]}, "(0, 0, ζ)": {"ζ = 0": [0, 0, 0, 102, 171, 174, 175, 186, 220, 221, 242, 251, 295, 302, 314, 321, 328, 338, 340, 377, 379, 389, 394, 467, 475, 476, 491, 533, 545, 565, 602, 626, 637, 669, 716, 748], "ζ = 1/4*": [59, 60, 106, 146, 155, 163, 182, 189, 228, 243, 245, 259, 299, 304, 310, 318, 324, 343, 351, 374, 376, 389, 402, 460, 466, 478, 485, 516, 551, 565, 605, 623, 641, 664, 719, 742], "ζ = 1/2": [100, 100, 128, 128, 177, 177, 201, 201, 234, 234, 264, 264, 286, 286, 311, 311, 328, 328, 366, 366, 401, 401, 449, 449, 454, 454, 483, 483, 560, 560, 614, 614, 652, 652, 730, 730]}}, "density_of_states": {"bin_width_cm-1": 50, "percent_of_modes": [0, 2, 8, 11, 9, 10, 11, 10, 6, 8, 9, 5, 2, 4, 4, 2, 0]}, "mean_frequency_cm-1": 375, "mean_frequency_by_element_cm-1": {"Zr": 233, "O": 446}, "debye_temperature_of_the_mean_frequency_K": 719, "widest_gap_cm-1": 0, "zero_point_energy_meV_per_atom": 69.7, "vibrational_free_energy_meV_per_atom": {"50 K": 70, "100 K": 69, "200 K": 62, "298 K": 48, "600 K": -31, "1000 K": -190}, "vibrational_entropy_J_per_K_mol_atoms": {"50 K": 0.6, "100 K": 3.2, "200 K": 10.3, "298 K": 17.0, "600 K": 31.9, "1000 K": 44.0}, "isochoric_heat_capacity_J_per_K_mol_atoms": {"50 K": 1.7, "100 K": 6.4, "200 K": 14.5, "298 K": 18.8, "600 K": 23.0, "1000 K": 24.2}, "isochoric_specific_heat_at_298_K_J_per_g_K": 0.457, "mean_on_site_force_constant_N_per_m": {"Zr": 356, "O": 212}, "rms_displacement_along_one_axis_at_298_K_Å": {"Zr": 0.054, "O": 0.073}, "rms_displacement_along_one_axis_at_0_K_Å": {"Zr": 0.031, "O": 0.054}, "rms_displacement_by_axis_at_298_K_Å": {"Zr": {"a": 0.055, "b": 0.053, "c": 0.055}, "O": {"a": 0.071, "b": 0.075, "c": 0.074}}}, "measured": ["The measured heat capacity is 18.73 J/(K·mol of atoms), at 298.15 K (quoted by the CRC Handbook of Chemistry and Physics, 2000).", "The measured standard entropy is 16.8 J/(K·mol of atoms), at 298.15 K (quoted by the CRC Handbook of Chemistry and Physics, 2000).", "A measured heat capacity is at constant pressure, and so tends to lie above one at constant volume. It also includes any share of the spins and of the conduction electrons.", "A measured entropy includes any share of the spins and of the conduction electrons, and what expansion adds, which a value at a fixed volume leaves out.", "Measured: heat capacity 56.15 J/(mol K), or 18.72 J/(K·mol of atoms) (α, 298.15 K).", "Measured: heat capacity 55.5 J/(mol K) (298 K, unstabilized).", "Measured: highest zone-centre phonon 757 cm⁻¹ (monoclinic, highest Raman-active mode, Raman spectroscopy).", "Measured: standard entropy 50.4 J/(mol K) (298.15 K, evaluated compilation).", "Measured: standard entropy 12.12 cal/(mol K) (baddeleyite, 298.15 K).", "Measured: standard entropy 50.6 J/(mol K) (monoclinic, 298 K).", "Measured on ZrO2 (fluorite, Fm-3m): zone-centre LO phonon 680 cm⁻¹."], "ground_state": {"method": "r²SCAN", "program": "dft", "energy_above_hull_meV_per_atom": 0, "magnetic_order": "none"}, "notes_on_the_results": {"notes": ["The zone's boundary is listed only where a wave doubles the cell. The softest mode there has 85% of its kinetic energy on Zr and 15% on O. Zr moves furthest.", "The spectrum has no gap wider than 6 cm⁻¹."]}, "run_times": {"this_property": ["r²SCAN single point, 19 runs (12 atoms, 96 k-points): 9 to 48 s each on 4 vCPUs (Intel Xeon), summing to 7.5 min.", "r²SCAN single point, 63 runs (24 atoms, 48 k-points): 9 to 38 s each on 16 vCPUs (Intel Xeon), summing to 14 min.", "r²SCAN DFPT permittivity and Born charges with their ground state (12 atoms, 72 k-points, 288-point k-mesh for the field's response in a reduced basis): 59 s on 16 vCPUs (Intel Xeon).", "phonopy, phonon spectrum and thermal properties from given force constants (12 atoms): 5 s on 4 vCPUs (AMD EPYC).", "phonopy, phonon density of states from given force constants (12 atoms): 2 s on 4 vCPUs (AMD EPYC).", "phonopy, phonon dispersion from given force constants (12 atoms): 2 s on 4 vCPUs (AMD EPYC).", "Together these used 4.4 vCPU-hours."]}}